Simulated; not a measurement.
{"formula": "AgIr3O9", "space_group": "P2_1/m", "property": "magnetic ground state among collinear orders", "method": {"name": "r²SCAN", "program": "The DFT code, and the DFT code for spin–orbit coupling, in r²SCAN's locally collinear form", "known_error": "On oxides and halides that come out as metals without a U in our tests, it told rightly whether a magnet has a net moment or is an antiferromagnet in 25 of 44, and gave moments to 32 of 38 that have no magnetic order. Its competing phases and elements may have used any of our builds. Put on one zero, their energies agreed within 0.13 meV per atom in nine of ten, but about one magnetic run in fifty ended in another state."}, "notes": ["The moments are spins alone, and a site's is that within a sphere whose radius is about 0.4 of its atom's shortest bond. That holds only a third to three quarters of a 4d or 5d ion's spin.", "A label such as Ir2 counts that element's sites, in the structure's order.", "The values with spin–orbit coupling rest on a further run, with no atom moved and the spins started along c. All the others leave it out.", "Without a U, r²SCAN can turn an insulating oxide or halide with moments into a metal.", "The magnetic orders were compared without spin–orbit coupling, which is strong on Ir, and can change which is lowest.", "r²SCAN can give a metal moments that are too large, or that the real one lacks, and can choose the wrong order."], "caution": "Some of these results are doubtful; see the notes after them.", "values": {"magnetic_order": "antiferromagnetic", "kind_of_order_is_decided_in_this_method": true, "net_moment_μB_per_formula_unit": 0.0, "site_moments_μB": {"Ir2": [0.4, -0.4], "O4": [0.16, -0.16], "O6": [0.2, -0.2]}, "with_spin_orbit": {"sizes_of_spin_moments_μB": {"Ir": {"from": 0.0, "to": 0.24}, "O": {"from": 0.01, "to": 0.12}}}, "without_it_on_the_same_k_points": {"sizes_of_spin_moments_μB": {"Ir": {"from": 0.0, "to": 0.42}, "O": {"from": 0.0, "to": 0.21}}}, "list_of_orders": [{"order": "the ground state's order (spins opposed in all of the Ir2–Ir2 pairs at 3.14 Å and all at 3.61 Å)", "energy_meV_per_magnetic_atom": -10.5}, {"order": "spins opposed in all of the Ir2–Ir2 pairs at 3.14 Å and none at 3.61 Å", "energy_meV_per_magnetic_atom": -7.4}, {"order": "no moments", "energy_meV_per_magnetic_atom": 0}]}, "structure": {"cell": {"a": 5.209, "b": 7.216, "c": 7.979, "beta": 92.69}, "sites": [["Ag", "2e", 0.0182, 0.25, 0.4672], ["Ir", "2a", 0, 0, 0], ["Ir", "4f", 0.4722, 0.0004, 0.6945], ["O", "2e", 0.1248, 0.25, 0.9829], ["O", "2e", 0.3465, 0.25, 0.6794], ["O", "2e", 0.3975, 0.25, 0.3047], ["O", "4f", 0.1624, 0.5675, 0.7952], ["O", "4f", 0.2717, 0.5382, 0.4785], ["O", "4f", 0.3173, 0.5597, 0.1162]], "relaxed_in": "r²SCAN", "starting_structure": "a calculated one from the Alexandria database"}, "ground_state": {"method": "r²SCAN", "program": "The DFT code, and the DFT code for spin–orbit coupling, in r²SCAN's locally collinear form", "energy_above_hull_meV_per_atom": 95}, "notes_on_the_results": {"notes": ["By their coarse meshes of k-points, the list's energies can be several meV off.", "Spins are opposed in all of the Ir2–Ir2 pairs at 3.13 Å and in all at 3.61 Å. The spins form alternating (011) layers, 2.7 Å apart.", "This is the lowest state found from 14 collinear starts. The list's distances and energies, per magnetic atom, are from rougher runs with fewer k-points, on the structure relaxed from parallel spins. With the two compared states relaxed and with the full k-points, this state lies 14.0 meV per magnetic atom below the state without moments. The atoms that count as magnetic here are 2/3 of the Ir.", "The run with the coupling was started afresh, and also from larger moments. The starts ended within 0.1 meV per atom of each other, and the first is given. With the coupling, single spins ended up to 41° from their starting order and axis, so its changes include that.", "With spin–orbit coupling, Ir's spin density can point many ways within each atom, and r²SCAN has no unique form for that. The run with it takes the locally collinear form, which follows the spin's direction at each point. The gap and Ir's spin can depend strongly on that choice, and on the code. The projected form, which is the DFT code's default and takes only the spin along one axis, tends to give narrower gaps, and the multicollinear form wider ones. None is known to be the most accurate.", "The integral of the spin density's size, whatever its direction, is 1.47 μB per formula unit with the coupling and 2.27 without it."]}}